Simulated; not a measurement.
{"subject": "Segregation of O as an interstitial to the Σ7 (21-30) twin boundary of TaN (WC type)", "series": ["Guests as interstitials at the Σ7 (21-30) twin boundary of TaN (WC type), in which the guest changes", "O as an interstitial at the grain boundaries of TaN (WC type), in which the boundary changes"], "method": "Plane-wave PAW r²SCAN, at a cutoff of 540 eV, with no spin–orbit coupling, zero-point energy or entropy. The periodic cell has 208 sites and one guest for every 0.90 nm² of the boundary, 9.7 Å from its images. Its size is fixed, and its second boundary, whose atoms are held, is 13.0 Å away. The learned potential PET-MAD proposed forms at the boundary from 66 starts. r²SCAN relaxed 6 of those forms, mostly the likeliest to be lowest. The perfect crystal, in a cell of 128 sites, was searched likewise. Throughout, the perfect crystal included, the guest is an added atom. It may prefer another sort of site, which isn't compared here. A guest beside a vacancy wasn't tried, and a large one may lie lower there. Relaxations ran to 0.015 eV/Å, looser than the program's default, on 4 k-points with a Gaussian smearing of 0.25 eV. Each energy is a single point on 23 k-points, at a smearing of 0.15 eV, with a search for lower electronic states, extrapolated to no smearing. In those the program solves a few k-points and interpolates to the rest, which isn't its default, and the search's trials take a coarser mesh. The other cells' meshes are about as dense. The other methods are such single points on r²SCAN's lowest structures, scaled to their own volume of TaN: PBEsol (510 eV, lengths × 0.9954) and RPBE (510 eV, lengths × 1.0098). Neighbours are an element's atoms up to 1.25 times as far as its nearest. A segregation energy is a form's energy less that of the guest's lowest form in the perfect crystal, so a negative one means that the boundary binds it. Whether the guest would dissolve or precipitate isn't tested.", "known_errors": "In our tests on 6 cases in conducting compounds, twice the area moved the lowest segregation energy by 0.03 eV on average (3% of the mean size, and at most 0.05 eV), and the change in the work of separation by 0.02 eV on average (2% of the mean size, and at most 0.03 eV). Harder searches on other potentials found a form over 0.05 eV lower, in the bulk or at the boundary, in 1 of 20 random cases, and on the faces in 1 of 20. The wider cells were of NiAl, RuAl and TiN, the searches were in those, ZrN and TaN, and neither had a silicide or an antisite. An added guest in a conducting compound has many forms. ", "lab_check": "Too few measurements could be compared to pass or fail our segregation energies in conducting compounds. Against the only one, a loosely measured free energy in NiAl, r²SCAN bound the guest too strongly, by 438% of the measured size.", "clean_boundary": {"method": "r²SCAN", "crystal": "WC type", "sigma": 7, "disorientation_deg": 38.21, "energy_J_m2": 2.008, "excess_volume_A": 0.55, "work_of_separation_J_m2": 4.87, "roomiest_hole_radius_A": 2.34, "roomiest_hole_radius_in_the_bulk_A": 1.84, "repeat_in_coincidence_cells": 1, "found_by": "A search of 1,916 trials on interatomic potentials, ranked by the learned PET-MAD, varied the grains' slide, the boundary's number of atoms and its repeat, at the crystal's composition. r²SCAN relaxed the lowest candidates, and this is the lowest of those that ended soundly, or the simplest that ties with it. Another form lies within 3% of its energy."}, "in_the_perfect_crystal": [{"form": "interstitial", "r²SCAN": {"nearest_site_of_the_clean_cell_A": 1.7, "guest_to_neighbours_A": {"Ta": [1.86, 1.86, 1.86], "N": [2.35, 2.35, 2.35, 2.35, 2.35, 2.35]}, "guest_Voronoi_volume_A3": 8.2, "largest_move_of_the_host_A": 0.16, "guest_Bader_charge_e": -1.19}}], "at_the_boundary": [{"form": "interstitial, 1.1 Å from the plane", "such_places_per_nm2": 4.46, "r²SCAN": {"nearest_site_of_the_clean_cell_A": 2.12, "guest_to_neighbours_A": {"Ta": [2.17, 2.24, 2.24, 2.49, 2.69, 2.69], "N": [2.73, 2.73, 2.77, 2.77, 2.95, 2.95]}, "guest_Voronoi_volume_A3": 12.7, "largest_move_of_the_host_A": 0.08, "guest_Bader_charge_e": -1.36, "segregation_energy_eV": -4.0}}, {"form": "interstitial, 0.3 Å from the plane", "such_places_per_nm2": 4.46, "r²SCAN": {"nearest_site_of_the_clean_cell_A": 1.87, "guest_to_neighbours_A": {"Ta": [2.02, 2.21, 2.21, 2.26, 2.26], "N": [2.5, 2.5, 2.56, 2.62, 2.62]}, "guest_Voronoi_volume_A3": 10.2, "largest_move_of_the_host_A": 0.15, "guest_Bader_charge_e": -1.33, "segregation_energy_eV": -3.46}}, {"form": "on a site of N, whose atom it has pushed into a hole, 1.0 Å from the plane", "such_places_per_nm2": 4.46, "r²SCAN": {"site_without_the_guest": {"neighbours": "5 Ta at a mean 2.15 Å and 8 N at a mean 2.74 Å", "Voronoi_volume_A3": 10.3}, "guest_to_neighbours_A": {"Ta": [2.16, 2.16, 2.21, 2.21, 2.21], "N": [2.52, 2.52, 2.59, 2.66, 2.66, 2.85, 2.85, 2.87, 2.87]}, "guest_Voronoi_volume_A3": 10.2, "largest_move_of_the_host_but_for_the_pushed_atom_A": 0.14, "guest_Bader_charge_e": -1.31, "segregation_energy_eV": -3.26}}, {"form": "interstitial, 0.5 Å from the plane", "such_places_per_nm2": 4.46, "r²SCAN": {"nearest_site_of_the_clean_cell_A": 1.78, "guest_to_neighbours_A": {"Ta": [1.92, 2.09, 2.09, 2.27], "N": [2.31, 2.78]}, "guest_Voronoi_volume_A3": 13.1, "largest_move_of_the_host_A": 0.16, "guest_Bader_charge_e": -1.36, "segregation_energy_eV": -2.7}}, {"form": "on a site of N, whose atom it has pushed into a hole, 1.4 Å from the plane", "such_places_per_nm2": 4.46, "r²SCAN": {"site_without_the_guest": {"neighbours": "5 Ta at a mean 2.12 Å and 7 N at a mean 2.75 Å", "Voronoi_volume_A3": 10.1}, "guest_to_neighbours_A": {"Ta": [2.09, 2.09, 2.11, 2.21, 2.21], "N": [2.35, 2.53, 2.54, 2.54, 2.64, 2.85, 2.89, 2.89]}, "guest_Voronoi_volume_A3": 9.5, "largest_move_of_the_host_but_for_the_pushed_atom_A": 0.16, "guest_Bader_charge_e": -1.31, "segregation_energy_eV": -2.47}}, {"form": "interstitial, 3.0 Å from the plane", "such_places_per_nm2": 4.46, "r²SCAN": {"nearest_site_of_the_clean_cell_A": 1.93, "guest_to_neighbours_A": {"Ta": [2.0, 2.01, 2.09, 2.09], "N": [2.3, 2.3, 2.31, 2.31, 2.59, 2.59, 2.7]}, "guest_Voronoi_volume_A3": 8.8, "largest_move_of_the_host_A": 0.12, "guest_Bader_charge_e": -1.25, "segregation_energy_eV": -2.31}}], "lowest_form": {"segregation_energy_eV": {"r²SCAN": -4.0, "PBEsol": -4.01, "RPBE": -3.63}, "agreement": "The methods agree on the sign. In r²SCAN, PBEsol and RPBE the boundary binds the guest. They span 0.38 eV, or 9% of the largest."}, "cohesion": {"method": "The cell is parted at the weakest cut that was found for the clean boundary (others may be as weak) by 13 Å of vacuum, with a dipole correction, and relaxed. The change in the work of separation is the guest's energy on the faces less that in its lowest form at the boundary (Rice and Wang's measure), so a positive one strengthens it and a negative one embrittles it. This is ideal brittle parting, with no plasticity, and it matters only as far as the guest gathers there. r²SCAN relaxed 3 of the potential's forms on the faces.", "lab_check": "Too few measurements could be compared to pass or fail our changes to cohesion in conducting compounds. r²SCAN had the right sign for 0 of 2 guests that mechanical tests find to strengthen NiAl's boundaries, or for 2 of 2 with the guest left where the cut finds it. No other compound was checked.", "doubts": ["Some of these results are doubtful; see the notes after them."], "with_the_guest_in_its_lowest_form_on_or_just_under_either_face": {"form": "added, 0.9 Å beyond the outermost plane of a face that ends in N and Ta", "r²SCAN": {"guest_to_neighbours_A": {"Ta": [1.93, 1.93]}, "largest_move_of_the_host_A": 0.07, "guest_Bader_charge_e": -1.2, "change_in_work_function_eV": 0.27, "segregation_energy_eV": -5.85}, "change_in_work_of_separation_eV_per_guest": {"r²SCAN": -1.84, "PBEsol": -1.84, "RPBE": -2.16}, "at_this_coverage": {"r²SCAN": {"J_m2": -0.33, "percent_of_the_clean_work": -6.8}}, "agreement": "The methods agree on the sign. In r²SCAN, PBEsol and RPBE it lowers the work of separation of the boundary. They span 0.32 eV, or 15% of the largest."}, "with_the_guest_left_where_that_cut_finds_it": "the same form", "notes_on_the_results": {"doubts": ["In r²SCAN, PBEsol and RPBE, on the faces, the cell without the guest is magnetic, and the guest can change its moments."]}}, "structure": {"about": "The lowest form at the boundary, relaxed in r²SCAN, in Å, from the guest outwards. The boundary is normal to z.", "cell": [[5.769, 7.769, 0.0], [-5.769, 7.769, 0.0], [0.0, 0.0, 26.08]], "atoms": "O 0.00 0.00 0.00; Ta 0.00 0.64 -2.08; Ta 1.45 1.69 0.30; Ta -1.45 1.69 0.30; Ta 0.00 -0.75 2.38; Ta 1.47 -2.12 -0.76; Ta -1.47 -2.12 -0.76; N 1.46 -1.91 1.31; N -1.46 -1.91 1.31; N 1.45 0.83 2.21; N -1.45 0.83 2.21; N 1.44 -0.89 -2.41; N -1.44 -0.89 -2.41; Ta 2.90 0.59 -2.06; Ta -2.90 0.59 -2.06; N 0.00 -3.04 -2.09; Ta 0.00 -3.49 1.44; Ta 2.88 -0.75 2.39; Ta -2.89 -0.75 2.39; Ta 0.00 2.00 3.33; N 1.44 3.63 0.04; N -1.44 3.63 0.04; N -1.44 1.46 -3.39; N 1.44 1.46 -3.39; Ta 0.00 -1.66 -3.86; N 1.44 -4.13 0.03; N -1.44 -4.13 0.03; N 1.44 -1.31 4.00; N -1.44 -1.31 4.00; Ta 0.00 4.28 1.45; Ta 1.44 3.34 -2.70; Ta -1.45 3.34 -2.70; Ta 4.32 1.70 0.32; Ta -4.32 1.70 0.32; N 2.88 -3.05 -2.07; N -2.88 -3.05 -2.07; Ta -2.89 -3.49 1.45; Ta 2.89 -3.49 1.45; Ta 2.88 2.00 3.33; Ta -2.88 2.00 3.33; N 4.33 -1.89 1.31; N -4.33 -1.89 1.31; N 4.33 0.83 2.19; N -4.33 0.83 2.19; N 1.44 3.66 3.06; N -1.44 3.66 3.06; Ta 0.00 1.12 -4.90; N 4.33 -0.91 -2.45; N -4.33 -0.91 -2.45; Ta 2.88 -1.68 -3.86; Ta -2.88 -1.68 -3.86; N 0.00 4.72 -2.08; Ta 0.00 -2.99 4.33; Ta 0.00 -0.21 5.28; N 1.44 -4.11 3.05; N -1.44 -4.11 3.05; N 1.44 1.46 4.95; N -1.44 1.46 4.95; Ta 1.44 -4.42 -2.71; Ta -1.44 -4.42 -2.71; N -1.44 -0.56 -5.21; N 1.44 -0.56 -5.21; N 1.44 -3.21 -4.38; N -1.44 -3.21 -4.38; N 4.33 1.46 -3.37; N -4.33 1.46 -3.37; Ta 2.89 1.12 -4.89; Ta -2.89 1.12 -4.89; Ta 1.44 5.66 -0.76; Ta -1.44 5.66 -0.76; Ta 2.88 -2.99 4.34; Ta -2.88 -2.99 4.34; Ta 2.88 -0.21 5.28; Ta -2.88 -0.21 5.28; N 4.33 -1.31 4.01; N -4.33 -1.31 4.01; Ta 0.00 4.78 4.34; N 1.45 4.55 -4.37; N -1.45 4.55 -4.37; Ta 0.00 -5.77 3.33; N 1.45 2.23 -6.16; N -1.45 2.23 -6.16; N 4.33 1.46 4.95; N -4.33 1.46 4.95; Ta 0.00 2.56 6.24; N 4.33 -0.56 -5.21; N -4.33 -0.56 -5.21; Ta 0.00 -1.10 -6.80; Ta 0.00 -3.87 -5.80; Ta 0.00 3.90 -5.80; N 1.44 -3.54 5.92; N -1.44 -3.54 5.92; N 1.44 -0.77 6.89; N -1.44 -0.77 6.89; Ta 0.00 6.08 -3.87; Ta 2.88 2.56 6.24; Ta -2.88 2.56 6.24; Ta 0.00 7.02 2.39; N 1.44 4.23 5.93; N -1.44 4.23 5.93; Ta 2.88 -1.10 -6.80; Ta -2.89 -1.10 -6.80; Ta 0.00 -7.20 -2.05; Ta 2.88 -3.87 -5.80; Ta -2.88 -3.87 -5.80; Ta 0.00 -2.44 7.24; N 1.44 -2.77 -7.11; N -1.44 -2.77 -7.11; Ta 0.00 1.67 -7.76; Ta 0.00 -5.21 6.24; Ta 2.88 -2.44 7.24; Ta -2.88 -2.44 7.24; Ta 0.00 0.34 8.16; N 4.33 -0.77 6.89; N -4.33 -0.77 6.89; N 1.44 2.02 7.83; N -1.44 2.02 7.83; N -1.44 0.00 -8.09; N 1.44 0.00 -8.09; Ta 0.00 -6.65 -4.88; N -1.44 -5.54 -6.16; N 1.44 -5.54 -6.16; Ta 2.89 1.66 -7.76; Ta -2.89 1.66 -7.76; Ta 2.88 0.34 8.16; Ta -2.88 0.34 8.16; N 1.44 4.99 -7.12; N -1.44 5.00 -7.12; Ta 0.00 5.33 7.24; N 4.33 0.00 -8.09; N -4.33 0.00 -8.09; Ta 0.00 7.56 5.28; N 1.44 -3.09 8.66; N -1.44 -3.09 8.66; Ta 0.00 -3.33 -8.71; Ta 0.00 6.66 -6.80; N -1.44 2.76 -9.04; N 1.44 2.76 -9.04; Ta 0.00 3.15 9.17; Ta 0.00 -0.55 -9.71; Ta 2.88 -3.33 -8.71; Ta -2.88 -3.33 -8.71; Ta 0.00 4.44 -8.71; N 1.44 0.00 9.68; N -1.44 0.00 9.68; N 1.44 -5.75 7.83; N -1.44 -5.75 7.83; Ta 0.00 -6.10 -7.76; N 1.44 4.68 8.66; N -1.44 4.68 8.66; Ta 2.88 3.15 9.17; Ta -2.88 3.15 9.17; Ta -2.88 -0.55 -9.71; Ta 2.88 -0.55 -9.71; Ta 0.00 -4.62 9.17; N -1.44 -2.21 -9.99; N 1.44 -2.21 -9.99; N -1.44 -5.01 -9.04; N 1.44 -5.01 -9.04; N 4.33 0.00 9.68; N -4.33 0.00 9.68; Ta 1.44 -1.89 10.34; Ta -1.44 -1.89 10.34; Ta 0.00 2.20 -10.66; N 1.44 2.37 10.58; N -1.44 2.37 10.58; N -1.44 0.61 -10.85; N 1.44 0.61 -10.85; Ta 0.00 0.89 10.99; Ta 0.00 -7.43 8.16; Ta -2.88 2.20 -10.66; Ta 2.88 2.20 -10.66; Ta 4.33 -1.89 10.34; Ta -4.33 -1.89 10.34; Ta 2.88 0.89 10.99; Ta -2.89 0.89 10.99; N 0.00 -3.26 10.95; N 1.44 5.56 -9.99; N -1.44 5.56 -9.99; N -4.33 0.61 -10.85; N 4.33 0.61 -10.85; N 2.88 -3.26 10.95; N -2.88 -3.26 10.95; N 0.00 4.51 10.95; Ta 0.00 -2.84 -11.59; N 1.44 -5.40 10.58; N -1.44 -5.40 10.58; Ta 0.00 -5.57 -10.66; Ta 0.00 7.22 -9.71; Ta -2.88 -2.84 -11.59; Ta 2.88 -2.84 -11.59; N -1.44 3.34 -11.74; N 1.44 3.34 -11.74; Ta 0.00 4.93 -11.59; N 1.44 -4.43 -11.74; N -1.44 -4.43 -11.74; Ta 1.44 -0.25 -12.72; Ta -1.44 -0.25 -12.72; Ta 1.44 3.56 12.27; Ta -1.44 3.56 12.27; Ta 0.00 -6.88 10.99; Ta -1.44 -4.21 12.27; Ta 1.44 -4.21 12.27; N -1.44 -2.19 -13.01; N 1.44 -2.19 -13.01; Ta 4.33 -0.25 -12.72; Ta -4.33 -0.25 -12.72; N 1.44 5.58 -13.01; N -1.44 5.58 -13.01"}, "run_times": ["relaxations with the learned potential PET-MAD, which propose the guest's sites, 4 runs (128 to 208 atoms): 204 to 363 s each on 16 vCPUs (AMD EPYC, Intel Xeon).", "r²SCAN relaxation, 2 runs (128 to 129 atoms): 329 to 391 s each on 8 vCPUs (AMD EPYC, Intel Xeon).", "r²SCAN single point, with a search for lower electronic states, in the DFT code, 9 runs (128 to 209 atoms): 545 to 4,872 s each on 16 vCPUs (AMD EPYC, AMD EPYC 9755, Intel Xeon, Intel Xeon 6975P-C, Intel Xeon Platinum 8488C).", "PBEsol stresses of the perfect crystal, for its lattice, in the DFT code (2 atoms): 7 s on 16 vCPUs (AMD EPYC).", "PBEsol single point, with a search for lower electronic states, in the DFT code, 2 runs (128 to 129 atoms): 364 to 375 s each on 16 vCPUs (AMD EPYC, Intel Xeon).", "RPBE stresses of the perfect crystal, for its lattice, in the DFT code (2 atoms): 10 s on 16 vCPUs (AMD EPYC).", "RPBE single point, with a search for lower electronic states, in the DFT code, 2 runs (128 to 129 atoms): 362 to 957 s each on 16 vCPUs (AMD EPYC, Intel Xeon).", "r²SCAN relaxation, 8 runs (208 to 209 atoms): 428 to 757 s each on 16 vCPUs (AMD EPYC, Intel Xeon, Intel Xeon 6975P-C).", "PBEsol single point, with a search for lower electronic states, in the DFT code, 4 runs (208 to 209 atoms): 41 to 240 s each on one H100.", "RPBE single point, with a search for lower electronic states, in the DFT code, 4 runs (208 to 209 atoms): 34 to 182 s each on one H100.", "r²SCAN relaxation, 5 runs (208 to 209 atoms): 78 to 164 s each on one H100.", "r²SCAN single point, with a search for lower electronic states, in the DFT code, 2 runs (208 to 209 atoms): 314 to 332 s each on one H100."]}